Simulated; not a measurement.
{"material": "amorphous Sc₀.₆Ta₀.₄O₁.₉ on GaN", "family": "amorphous insulators on GaN and silicon carbide", "design": {"channel": "GaN", "host": "Sc", "guest": "Ta", "share": 0.4, "nitrogen": 0}, "what": "one cell of amorphous Sc₀.₆Ta₀.₄O₁.₉", "formula": "Sc22Ta14O68", "method": "Quenched from the melt with the learned potential PET-MAD, which also gave the vibrations, and relaxed with its cell in r²SCAN (our DFT code). The gap with vibrations is from one snapshot, so its difference from the gap at rest is noisy. A gap is at Γ. It passes over one filled level for every 20 anions, and up to as many empty ones that are spread over fewer than ten atoms. The optical permittivity is from r²SCAN in VASP.", "check_against_measurements": {"summary": "Barriers for holes were compared with 18 photoemission values from three groups, mostly of simple oxides on GaN. A change of insulator within one group's values was 0.63 eV off, against 1.03 eV for predicting no change, but among the metal oxides alone it was hardly better than predicting no change. Barriers for electrons failed the same check (1.6 eV off, no better than no change), and oxynitrides, the interface's own dipole and the other properties are unchecked.", "properties": {"barrier for holes": {"bar": "missed, with an error in a change of 0.63 eV, where 0.5 was allowed and predicting no change gives 1.03", "least_change_taken_as_resolved": "0.65 eV"}}, "failed": {"barrier for electrons": "an error in a change of 1.63 eV, against a bar of 0.50 and 1.60 for predicting no change"}}, "known_limit": "Against 12 measured cases on GaN and SiC, ten of this method's conduction edges were within about 0.8 eV, as often high as low. MgO's was about 3 eV too low, and that of an oxide of Al and Ti 1.5 eV too high. So a change in the barrier for electrons between insulators was no better than predicting none.", "caveats": ["By our own rule, a cell is partly crystallised if its cations' strongest Bragg peak is over half a perfect crystal's. Glassy ones have 0.15 to 0.4 of it, and some lie between.", "The hybrid's gaps of these glasses can miss those of real films by about 2 eV either way. Silica's is 9.9 eV against a measured 8.9 (Afanas'ev and Stesmans, 2000), and MgO's barriers on GaN are 2.3 eV for holes and 0.1 for electrons, against a measured 1.2 and 2.8 (Supardan and colleagues, 2019)."], "quench_ps": 13.8, "partly_crystallised": false, "density_g_cm3": 5.296, "optical_permittivity_zz": 3.88, "gap_ev": {"r2scan": 4.225, "hse06": 5.339, "dielectric_dependent_pbe0": 6.182, "dielectric_dependent_pbe0_with_vibrations": 5.627}, "cations": {"Sc": {"anions_around": 5.955, "median_bond_angstrom": 2.121}, "Ta": {"anions_around": 5.5, "median_bond_angstrom": 1.95}}, "largest_force_left_ev_angstrom": 0.037, "structure_from_learned_potential": {"lattice_angstrom": [[11.327, 0.0, 0.0], [0.0, 11.327, 0.0], [0.0, 0.0, 11.327]], "sites_fractional": [["O", 0.6852, 0.2348, 0.2551], ["O", 0.9957, 0.6256, 0.4677], ["Sc", 0.4505, 0.684, 0.8559], ["O", 0.1084, 0.7916, 0.6069], ["Sc", 0.8145, 0.1378, 0.6702], ["Ta", 0.3204, 0.4222, 0.8646], ["O", 0.271, 0.6669, 0.5268], ["O", 0.6763, 0.4233, 0.8917], ["Ta", 0.4788, 0.5731, 0.1198], ["O", 0.3616, 0.127, 0.3697], ["O", 0.8206, 0.2284, 0.4985], ["O", 0.5107, 0.9234, 0.4381], ["Ta", 0.7499, 0.1139, 0.1624], ["O", 0.3297, 0.5495, 0.1758], ["O", 0.734, 0.9047, 0.8563], ["Sc", 0.5909, 0.0381, 0.9047], ["Sc", 0.8082, 0.2979, 0.9395], ["O", 0.9958, 0.2547, 0.6625], ["Ta", 0.3896, 0.2625, 0.4754], ["O", 0.8836, 0.4171, 0.3392], ["Sc", 0.6589, 0.326, 0.5079], ["O", 0.7566, 0.63, 0.6276], ["Sc", 0.8633, 0.0002, 0.9534], ["Sc", 0.8588, 0.7217, 0.5016], ["O", 0.3346, 0.5572, 0.7683], ["Ta", 0.7243, 0.7797, 0.7463], ["O", 0.6488, 0.2038, 0.9986], ["O", 0.3904, 0.0492, 0.137], ["O", 0.7248, 0.7779, 0.3845], ["O", 0.4439, 0.8535, 0.2399], ["O", 0.8315, 0.1432, 0.8406], ["Ta", 0.9571, 0.2752, 0.4056], ["O", 0.0366, 0.1177, 0.4382], ["Sc", 0.1031, 0.8462, 0.9883], ["O", 0.1471, 0.1643, 0.0826], ["O", 0.0797, 0.3697, 0.4516], ["Ta", 0.5658, 0.779, 0.3602], ["Sc", 0.8908, 0.0009, 0.4465], ["O", 0.1967, 0.502, 0.9742], ["O", 0.5454, 0.173, 0.5074], ["O", 0.9921, 0.2271, 0.2494], ["Sc", 0.0201, 0.3186, 0.1012], ["Sc", 0.4773, 0.51, 0.4224], ["O", 0.9554, 0.0295, 0.629], ["Sc", 0.5389, 0.3393, 0.9714], ["O", 0.8712, 0.8204, 0.6632], ["O", 0.9846, 0.9352, 0.0842], ["Sc", 0.3354, 0.962, 0.7971], ["O", 0.6084, 0.6475, 0.7938], ["O", 0.2456, 0.9672, 0.9636], ["O", 0.4154, 0.9858, 0.6385], ["O", 0.4889, 0.3859, 0.5497], ["Ta", 0.7377, 0.5146, 0.7619], ["Sc", 0.2036, 0.6573, 0.6892], ["O", 0.3526, 0.2955, 0.0188], ["O", 0.2506, 0.7504, 0.0569], ["O", 0.8468, 0.3788, 0.093], ["O", 0.8795, 0.1493, 0.0665], ["O", 0.1922, 0.9713, 0.2417], ["Ta", 0.0444, 0.3621, 0.7767], ["O", 0.6879, 0.993, 0.0667], ["O", 0.5024, 0.6896, 0.4828], ["O", 0.7232, 0.3874, 0.6577], ["Ta", 0.0308, 0.8958, 0.7078], ["Sc", 0.3891, 0.8654, 0.0596], ["O", 0.1395, 0.6569, 0.2781], ["O", 0.7384, 0.0157, 0.5402], ["O", 0.4427, 0.5167, 0.9601], ["O", 0.3624, 0.3829, 0.3682], ["O", 0.6372, 0.446, 0.384], ["Sc", 0.1193, 0.1354, 0.5977], ["O", 0.4732, 0.8879, 0.8997], ["Sc", 0.0406, 0.056, 0.193], ["Sc", 0.0443, 0.5118, 0.3489], ["O", 0.4963, 0.7171, 0.0384], ["Sc", 0.9885, 0.6152, 0.876], ["O", 0.4116, 0.1052, 0.8909], ["Sc", 0.1304, 0.7566, 0.4314], ["O", 0.9988, 0.9432, 0.8647], ["O", 0.5435, 0.6354, 0.2678], ["O", 0.5844, 0.4415, 0.1271], ["Ta", 0.1698, 0.6011, 0.1145], ["O", 0.968, 0.852, 0.427], ["O", 0.1704, 0.0009, 0.7043], ["Ta", 0.3386, 0.9744, 0.3139], ["O", 0.2749, 0.8844, 0.439], ["O", 0.2643, 0.2321, 0.5721], ["O", 0.0879, 0.752, 0.8204], ["O", 0.6273, 0.0918, 0.7299], ["O", 0.8239, 0.6624, 0.8452], ["O", 0.6072, 0.8492, 0.6498], ["O", 0.8442, 0.0381, 0.2762], ["Sc", 0.7309, 0.4016, 0.2303], ["O", 0.0038, 0.3018, 0.9244], ["O", 0.2036, 0.3163, 0.7971], ["Sc", 0.3855, 0.8081, 0.5644], ["O", 0.0338, 0.6739, 0.0376], ["O", 0.0857, 0.523, 0.742], ["O", 0.8893, 0.4497, 0.8158], ["Ta", 0.3048, 0.1341, 0.0245], ["O", 0.4515, 0.3409, 0.8169], ["O", 0.0836, 0.4628, 0.1769], ["Ta", 0.5747, 0.0208, 0.5878], ["O", 0.338, 0.782, 0.7381]]}, "structure_after_r2scan": {"lattice_angstrom": [[11.095, -0.117, -0.174], [-0.117, 11.197, -0.001], [-0.174, -0.001, 11.64]], "sites_fractional": [["O", 0.6827, 0.2318, 0.2427], ["O", 0.992, 0.6248, 0.4571], ["Sc", 0.4496, 0.689, 0.8597], ["O", 0.0939, 0.7849, 0.6084], ["Sc", 0.8159, 0.1447, 0.6732], ["Ta", 0.3159, 0.4235, 0.8702], ["O", 0.2637, 0.6707, 0.5302], ["O", 0.6743, 0.4229, 0.8886], ["Ta", 0.4854, 0.5797, 0.1195], ["O", 0.3599, 0.1301, 0.3692], ["O", 0.8233, 0.2272, 0.4884], ["O", 0.5084, 0.9276, 0.4394], ["Ta", 0.7478, 0.1111, 0.1551], ["O", 0.3332, 0.5532, 0.1728], ["O", 0.7296, 0.898, 0.8533], ["Sc", 0.5931, 0.043, 0.9004], ["Sc", 0.8098, 0.2972, 0.9403], ["O", 0.9895, 0.2526, 0.6685], ["Ta", 0.3884, 0.266, 0.4748], ["O", 0.8914, 0.4151, 0.3312], ["Sc", 0.6675, 0.3305, 0.5097], ["O", 0.7483, 0.6205, 0.6263], ["Sc", 0.8626, 0.995, 0.9516], ["Sc", 0.8582, 0.7188, 0.5061], ["O", 0.3291, 0.5607, 0.7773], ["Ta", 0.7176, 0.7768, 0.7422], ["O", 0.6507, 0.2043, 0.9992], ["O", 0.3908, 0.0536, 0.1379], ["O", 0.7258, 0.7893, 0.3948], ["O", 0.4458, 0.858, 0.2413], ["O", 0.8262, 0.1388, 0.8425], ["Ta", 0.9629, 0.2721, 0.3998], ["O", 0.0373, 0.117, 0.4458], ["Sc", 0.1042, 0.8463, 0.985], ["O", 0.1483, 0.1595, 0.0826], ["O", 0.0846, 0.37, 0.4549], ["Ta", 0.5644, 0.7837, 0.3615], ["Sc", 0.8822, 0.0036, 0.4471], ["O", 0.1786, 0.5049, 0.9725], ["O", 0.546, 0.1779, 0.5096], ["O", 0.0051, 0.2243, 0.2498], ["Sc", 0.027, 0.3152, 0.1016], ["Sc", 0.4847, 0.5102, 0.4125], ["O", 0.9541, 0.0294, 0.6308], ["Sc", 0.5389, 0.3418, 0.9734], ["O", 0.8628, 0.8201, 0.6611], ["O", 0.9836, 0.9308, 0.0779], ["Sc", 0.3372, 0.9626, 0.7949], ["O", 0.6054, 0.6442, 0.7928], ["O", 0.2474, 0.9705, 0.9593], ["O", 0.4087, 0.988, 0.6367], ["O", 0.4956, 0.3935, 0.5435], ["Ta", 0.7395, 0.5109, 0.7625], ["Sc", 0.1998, 0.6567, 0.6882], ["O", 0.3506, 0.2996, 0.0163], ["O", 0.2561, 0.7538, 0.0566], ["O", 0.8504, 0.3743, 0.0929], ["O", 0.8835, 0.1432, 0.0675], ["O", 0.1888, 0.9672, 0.2421], ["Ta", 0.0415, 0.3569, 0.7843], ["O", 0.6825, 0.9878, 0.0609], ["O", 0.4973, 0.689, 0.4749], ["O", 0.7368, 0.3713, 0.6656], ["Ta", 0.0279, 0.8942, 0.7091], ["Sc", 0.3969, 0.8709, 0.0601], ["O", 0.1414, 0.6641, 0.2756], ["O", 0.7356, 0.0192, 0.5467], ["O", 0.4387, 0.5223, 0.9652], ["O", 0.357, 0.3858, 0.3684], ["O", 0.6449, 0.4421, 0.3791], ["Sc", 0.1175, 0.1375, 0.6039], ["O", 0.4717, 0.8852, 0.8985], ["Sc", 0.0358, 0.0513, 0.1903], ["Sc", 0.0541, 0.5112, 0.3485], ["O", 0.5078, 0.7241, 0.0414], ["Sc", 0.9997, 0.6085, 0.8801], ["O", 0.4183, 0.1076, 0.8948], ["Sc", 0.1248, 0.7618, 0.4326], ["O", 0.9933, 0.936, 0.862], ["O", 0.5514, 0.6385, 0.2682], ["O", 0.5907, 0.4472, 0.1228], ["Ta", 0.1687, 0.6045, 0.1183], ["O", 0.9644, 0.8557, 0.4327], ["O", 0.17, 0.0008, 0.7089], ["Ta", 0.3379, 0.9743, 0.3161], ["O", 0.2739, 0.8863, 0.439], ["O", 0.2672, 0.2344, 0.5731], ["O", 0.0948, 0.7502, 0.8214], ["O", 0.6235, 0.0941, 0.7291], ["O", 0.8304, 0.657, 0.834], ["O", 0.5959, 0.8466, 0.6477], ["O", 0.8434, 0.0374, 0.2724], ["Sc", 0.7356, 0.4004, 0.2275], ["O", 0.005, 0.2931, 0.9287], ["O", 0.2022, 0.3068, 0.8028], ["Sc", 0.3874, 0.8066, 0.5662], ["O", 0.0321, 0.678, 0.0386], ["O", 0.0834, 0.5171, 0.7409], ["O", 0.8904, 0.4446, 0.8279], ["Ta", 0.3043, 0.133, 0.0235], ["O", 0.4476, 0.3477, 0.8203], ["O", 0.0898, 0.4625, 0.1811], ["Ta", 0.5701, 0.0247, 0.589], ["O", 0.3391, 0.7832, 0.7349]]}, "run_times": ["r²SCAN and HSE06 on the channel's crystal in our DFT code (4 atoms): 11 s on 16 vCPUs (Intel Xeon).", "melt, quench and vibrations of the glass with PET-MAD, 6 runs (104 atoms): 848 to 2,731 s each on 4 vCPUs (AMD EPYC, Intel Xeon).", "r²SCAN relaxation of the glass in our DFT code, 6 runs (104 atoms): 116 to 658 s each on 16 vCPUs (AMD EPYC, Intel Xeon).", "levels of the glass in our DFT code, once with HSE06 and twice with dielectric-dependent PBE0, 6 runs (104 atoms): 251 to 586 s each on 16 vCPUs (AMD EPYC, Intel Xeon).", "melt and quench of the insulator on the channel with PET-MAD, 10 runs (287 atoms): 589 to 1,990 s each on 16 vCPUs (AMD EPYC, Intel Xeon).", "r²SCAN relaxation of the stack in our DFT code, 10 runs (377 atoms): 336 to 905 s each on 16 vCPUs (AMD EPYC, Intel Xeon)."]}